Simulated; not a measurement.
{"property": "core-level binding energies and their shifts (XPS)", "surface": "bare CoSi₂(111), ending in a Si–Co–Si trilayer", "species": "OH (hydroxyl radical), adsorbed whole. Its O is bonded to 1 Co and 1 Si of the surface.", "structure_from": "r²SCAN+rVV10 in our DFT code relaxed it, after a search with a learned potential. It's the lowest structure found in which the adsorbate stays whole, and its reactions, which may lead lower, weren't searched for. In that functional it lies at -3.92 eV from the clean slab and the free adsorbate.", "series": ["Core levels after adsorption of OHx on bare CoSi₂(111), ending in a Si–Co–Si trilayer, changing the number of H", "Core levels after adsorption of the radicals CH3, NH2, OH and F on bare CoSi₂(111), ending in a Si–Co–Si trilayer, changing the element", "Core levels after adsorption of OH on bare silicides and aluminides, changing the compound"], "slab": "The slab was cut from the bulk crystal, with 3 Si–Co–Si trilayers. The lowest is held at the bulk's places. Here its cell has 54 Si, 27 Co, O and H in all, on 1.10 nm², which makes 0.91 of the added species per nm².", "definition": "A binding energy is the energy that takes one electron out of that atom's core shell, with the other electrons relaxed and the nuclei held, as in the main line of an X-ray photoelectron spectrum (XPS). It counts from the Fermi level. For a shift from a gas, the clean face's work function is added. A shift is this line less the other, so that a positive one is a higher binding energy. Its initial-state part is the change in the depth of the shell's Kohn–Sham level without a hole, and its final-state part is the rest, which is negative where the hole is better screened. Satellites, multiplets and vibrations are left out.", "method": "Plane-wave PAW DFT in VASP 6.6.1, in r²SCAN, RPBE and PBEsol, all on that one structure, with a cutoff of 450 eV, real-space projectors, Gaussian smearing of 0.15 eV, a shifted 3×3 mesh, and the Coulomb kernel cut off across the vacuum. The PAW files are Si_GW, Co, O and H. Each energy is the difference of two self-consistent total energies, with and without the hole (ΔSCF). The hole is spherical and has no spin, and the rest of the core is frozen. The runs have no spin. The electron goes to the Fermi level. Our own classical correction, for a charge and its mirror image with the calculated dipole, takes out the repulsion of the hole's periodic images. Charges are Bader's, from critic2, and count the hole's own. They're only a rough guide to a shift, since a hole makes its atom's basin swell, and the border between two atoms of one element moves easily. So a species' gain of Bader electrons overstates what the hole draws from the slab, most of all where its atom is bonded to the surface. A bond here is a distance within about 0.4 Å of the sum of two covalent radii.", "scale": "The calculation gives only differences, so each functional is made to match one measured line of each element, which no shift depends on: O 1s at 539.9 eV in H2O gas (as given by Ozaki et al., 2016); Co 2p3/2 at 778.06 eV from the Fermi level in CoTe₂ (as given by Shelke et al., 2025); Si 2p3/2 at 107.1 eV in SiH4 gas (our estimate from the 107.3 eV that Ozaki et al., 2016 give for Si 2p, which we take for the doublet's centre).", "known_errors": "Our lab check was on faces of metals, clean and with atoms or small molecules. r²SCAN missed 19 measured shifts of the substrate's own top atoms by 0.07 eV on average, or 20% of their mean size (RPBE by 0.06 eV and PBEsol by 0.06 eV), and by 0.1 at most, and had the right sign in 15 of the 15 of 0.2 eV or more. It missed 34 binding energies by 0.20 eV on average, or 0.05% (RPBE by 0.26 eV and PBEsol by 0.27 eV), and by 0.7 at most. In a change of those from one species or surface to another it missed by 0.29 eV, or 23% of the changes' mean size. That met our own marks. It had no case like this one, with such a species on this sort of substrate, so these values' errors may be larger. The scale of Co is set in a metallic crystal, and carries over to other materials less well. On such scales r²SCAN's binding energies of gases were off from measurements by -0.1 to +0.1 eV for Sn, -1.2 to -0.3 eV for Ti, -1.1 to -0.3 eV for Cr, +0.3 to +0.4 eV for Fe and +0.2 to +0.9 eV for Co (at most 0.3%), and no other element was tested. A distance between such a line and another element's has that error too, and shifts between like compounds should be surer. On the molecules by which we chose the PAW files, r²SCAN's shifts differed on average from those of all-electron PySCF, whose whole core relaxes, by 0.03 eV for O (2%; 8 molecules; 0.05 eV in the final-state part alone), 0.04 eV for Co (5%; 2 molecules; 0.17 eV in the final-state part alone) and 0.18 eV for Si (7%; 6 molecules; 0.11 eV in the final-state part alone). In tests on Al, Cu or Ru, a line moved by 0.02 eV on average and 0.07 at most with the holes twice as far apart, at the same coverage (6 holes, in PBEsol); by 0.01 eV on average and 0.02 at most with a finer k-mesh (6 holes, in PBEsol); by 0.04 eV on average and 0.14 at most with a cutoff of 600 eV and exact projectors (6 holes, in r²SCAN). At the top of a tall species the holes' distance moved one by 0.11 eV. No thicker slab of a metal was tested. No shift of a surface species from a free molecule was checked against measurements, and such a one also has the error of the face's vacuum level. The lines are for this coverage, and include the field of the species in the other cells. In three PBEsol tests outside metals, a quarter of the coverage moved a line by 0.14 to 0.37 eV, or 14 to 27% of the species' change to the vacuum level. A line also depends on its structure: bonds 0.02 Å shorter moved one molecule's Hf 4f by 0.22 eV.", "substrate": {"about": "Its own lines are of a hole in a supercell of 81 atoms of the bulk crystal, at the slab's calculated lattice. The scales' crystals have lattices of their own, so even a pure metal's line can differ a little from the one that sets its scale.", "binding_energy_eV": {"Co 2p3/2": {"r²SCAN": 778.54, "RPBE": 778.61, "PBEsol": 778.59}, "Si 2p3/2": {"r²SCAN": 99.39, "RPBE": 99.5, "PBEsol": 99.58}}, "clean_face's_work_function_eV": {"r²SCAN": 5.29, "RPBE": 5.06, "PBEsol": 5.2}, "work_function_with_the_species_in_r²SCAN_eV": 5.0}, "lines": [{"line": "O 1s", "atom": "O1", "which_is": "O in OH, bonded to H, and to Si and Co of the surface", "atoms_like_it_with_itself": 1, "bond_lengths_ang": {"H": [0.97], "surface Si": [1.71], "surface Co": [2.13]}, "height_over_the_clean_face's_outermost_heavy_atom_ang": 1.3, "binding_energy_eV": {"r²SCAN": 531.97, "RPBE": 531.95, "PBEsol": 532.06}, "shifts": [{"from": "free H2O's O bonded to 2 H", "eV": {"r²SCAN": -2.64, "RPBE": -2.89, "PBEsol": -2.64}, "initial-state_part_in_r²SCAN_eV": 2.04, "final-state_part_in_r²SCAN_eV": -4.68}], "in_r²SCAN": {"bader_charge_without_and_with_the_hole_e": [-1.4, -0.92], "species'_gain_of_bader_electrons_with_the_hole": 0.38, "correction_for_the_hole's_images_already_included_eV": -0.01}}, {"line": "Co 2p3/2", "atom": "Co2", "which_is": "surface Co bonded to 7 Si, and to O of the species", "atoms_like_it_with_itself": 1, "bond_lengths_ang": {"Si": "2.29 to 2.38", "species O": [2.13]}, "height_over_the_clean_face's_outermost_heavy_atom_ang": -0.5, "binding_energy_eV": {"r²SCAN": 778.2, "RPBE": 778.25, "PBEsol": 778.27}, "shifts": [{"from": "the substrate's own line", "eV": {"r²SCAN": -0.34, "RPBE": -0.35, "PBEsol": -0.33}, "initial-state_part_in_r²SCAN_eV": -0.11, "final-state_part_in_r²SCAN_eV": -0.23}], "in_r²SCAN": {"bader_charge_without_and_with_the_hole_e": [-0.71, -0.48], "correction_for_the_hole's_images_already_included_eV": 0.0}}, {"line": "Si 2p3/2", "atom": "Si3", "which_is": "surface Si bonded to 3 Co and 2 Si, and to O of the species", "atoms_like_it_with_itself": 1, "bond_lengths_ang": {"Co": [2.21, 2.21, 2.36], "Si": [2.55, 2.61], "species O": [1.71]}, "height_over_the_clean_face's_outermost_heavy_atom_ang": -0.1, "binding_energy_eV": {"r²SCAN": 99.64, "RPBE": 99.7, "PBEsol": 99.79}, "shifts": [{"from": "the substrate's own line", "eV": {"r²SCAN": 0.25, "RPBE": 0.21, "PBEsol": 0.21}, "initial-state_part_in_r²SCAN_eV": 0.21, "final-state_part_in_r²SCAN_eV": 0.04}], "in_r²SCAN": {"bader_charge_without_and_with_the_hole_e": [1.16, 0.33], "correction_for_the_hole's_images_already_included_eV": 0.0}}], "agreement_of_the_functionals": {"shifts_whose_sign_they_agree_on": 3, "shifts_whose_sign_they_disagree_on": 0, "their_mean_span": "0.11 eV, or 10% of the shifts' mean size"}, "clean_face's_top_atoms'_binding_energies_in_r²SCAN_eV": ["Si bonded to 3 Co and 3 Si, 0.0 Å deep: 98.54", "Co bonded to 7 Si, 0.7 Å deep: 778.24", "Si bonded to 4 Co and 3 Si, 1.4 Å deep: 99.23", "Si bonded to 4 Co, 2.9 Å deep: 99.33"], "structure": {"about": "In Å, with z along the outward normal. The atoms with lines are numbered, and the rest of the species and the slab's nearest atoms follow.", "cell_ang": [[11.259, 0.0, 0.0], [-5.629, 9.75, 0.0], [0.0, 0.0, 20.0]], "atoms": ["O1 0.00 0.00 0.00", "Co2 0.03 -1.21 -1.74", "Si3 0.02 1.10 -1.30", "H 0.84 -0.08 0.47", "Co -1.84 2.07 -1.99", "Co 1.89 2.08 -1.98", "Si 1.96 -2.34 -1.25", "Si -1.92 -2.33 -1.25", "Si 0.03 -3.33 -2.68", "Si -1.84 -0.11 -2.67", "Si 1.89 -0.10 -2.69", "Si 0.02 -1.19 -4.13", "Si 0.03 3.22 -2.72", "Si 3.78 1.01 -1.28"]}, "run_times": ["the ground state of a slab in VASP, in PBEsol and then RPBE and then r²SCAN (83 atoms): 1,096 s on 16 vCPUs (AMD EPYC).", "a core hole of a slab in VASP, in PBEsol and then RPBE and then r²SCAN, 3 runs (83 atoms): 824 to 1,223 s each on 16 vCPUs (AMD EPYC)."]}